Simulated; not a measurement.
{"formula": "Ni2(SeO3)F2", "space_group": "Pnma", "property": "orbital make-up of the electronic states", "method": {"name": "r²SCAN+U (U = 2.4 eV on Ni), with Löwdin's projections of the states", "program": "our DFT code", "known_error": "In our tests on eleven compounds of Cr to Ni, VASP's U, which acts on other orbitals than our DFT code's, gave the d states 1 to 9 points more of the valence edge, in one made the lowest empty state another band's, and moved the d states' centre up by up to 0.4 eV and the anion's p down by up to 0.6 in the five where those were compared, while another choice of orbitals often changes a share by 10 to 60% of itself."}, "notes": ["Our DFT code projects the states on free atoms' orbitals, made orthogonal by Löwdin's method, and our own script averages over energy, so counts and shares are approximate.", "A shell's centre is the mean energy of the middle 80% of its filled states, over all its element's atoms, and its marks are the means around their 10% and 90% points. Its count includes its share of the bonds, so a formally empty shell has one too.", "What a shell has below the lowest energy that is counted, as in the 2s bands of N, O and F, is left out, so its count can be short.", "Energies are from the valence-band top, and states are counted down to −12 eV. A shell may have gaps between its marks, so its centre is a mean and needn't be a level. Weight in a distant band can pull a mark far out, and the centre too.", "The U lowers the filled states of the shell that it acts on and raises the empty ones, so these figures depend on its size.", "The shares of the highest filled and the lowest empty state are means over any states that are degenerate with them. Those within 0.3 eV can differ, since a flatter band nearby can outweigh that state.", "The rest of the states lies in shells that aren't named, such as most elements' outer s, or in no orbital, as between the atoms. Most metals' empty p shells aren't projected on, so their neighbours' counts and shares take in part of that weight.", "These states are calculated without spin–orbit coupling, which would split Se 4p.", "The remaining notes are on the crystal's structure and ground state.", "In our tests on oxides of divalent Mn or Ni, the gap in r²SCAN with a U was mostly too narrow, by up to 1.8 eV.", "r²SCAN+U can choose the wrong magnetic order, or give one to a crystal that really has none."], "values": {"filled_shells": {"Ni 3d": {"electrons_per_atom": 8.2, "centre_eV": -2.33, "lower_mark_eV": -5.2, "upper_mark_eV": -0.8}, "Se 4p": {"electrons_per_atom": 2.1, "centre_eV": -4.8, "lower_mark_eV": -6.6, "upper_mark_eV": -1.0}, "O 2p": {"electrons_per_atom": 5.0, "centre_eV": -2.97, "lower_mark_eV": -6.6, "upper_mark_eV": -0.5}, "F 2p": {"electrons_per_atom": 5.7, "centre_eV": -3.91, "lower_mark_eV": -5.8, "upper_mark_eV": -1.5}}, "shares_within_0.3_eV_of_the_valence_band_top_percent": {"O 2p": 55, "Ni 3d": 25, "Se 4p": 7, "F 2p": 4, "the rest": 8}, "shares_within_0.3_eV_of_the_conduction_band_bottom_percent": {"Ni 3d": 74, "Se 4p": 11, "O 2p": 5, "F 2p": 2, "the rest": 8}, "shares_of_the_highest_filled_state_percent": {"O 2p": 53, "Ni 3d": 24, "Se 4p": 9, "F 2p": 4, "the rest": 10}, "shares_of_the_lowest_empty_state_percent": {"Ni 3d": 64, "Se 4p": 16, "O 2p": 4, "F 2p": 1, "the rest": 13}}, "structure": {"cell": {"a": 7.166, "b": 9.926, "c": 5.24}, "sites": [["Ni", "8d", 0.0891, 0.0626, 0.2484], ["Se", "4c", 0.3158, 0.25, 0.6501], ["O", "4c", 0.1651, 0.25, 0.3906], ["O", "8d", 0.0371, 0.6203, 0.0781], ["F", "8d", 0.1607, 0.5462, 0.5702]], "relaxed_in": "r²SCAN+U (U = 2.4 eV on Ni)", "starting_structure": "a guess, made by putting other elements into another crystal's structure, and relaxing or resizing it with learned potentials"}, "ground_state": {"method": "r²SCAN+U", "program": "our DFT code", "energy_above_hull_meV_per_atom": 0, "magnetic_order": "antiferromagnetic"}, "run_times": {"this_property": ["Our DFT code, r²SCAN+U single point with density of states (32 atoms, 60 k-points, 528-point k-mesh for the density of states, spin-polarised): 4.9 min on 16 vCPUs (AMD EPYC)."]}}